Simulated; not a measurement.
{"formula": "Ti6RhGa5", "space_group": "Immm", "property": "magnetic moments under pressure", "method": {"name": "r²SCAN, from cells of slightly less and more volume with the shape and atoms relaxed, at 0 K", "program": "dft", "known_error": "In our tests of r²SCAN on three strongly magnetic metals, the net moment's fall with pressure was within 12% of the measured one in two of them, but three times too small in YFe₂, and in 29 crystals whose d ln m/d ln V was 1 or more, another meta-GGA found no magnetic order in half, and typically differed by a factor of two in the rest."}, "caution": "The crystal's structure or ground state is in some doubt; see the notes after the results.", "values": {"log_moment_slope_with_log_volume": 3.41, "hydrostatic_bulk_modulus_GPa": 131}, "structure": {"cell": {"a": 3.903, "b": 7.882, "c": 11.99}, "sites": [["Ti", "4g", 0, 0.2454, 0], ["Ti", "8l", 0, 0.2493, 0.3329], ["Rh", "2b", 0, 0.5, 0.5], ["Ga", "2c", 0.5, 0.5, 0], ["Ga", "4i", 0, 0, 0.1615], ["Ga", "4j", 0.5, 0, 0.3354]], "relaxed_in": "r²SCAN", "starting_structure": "a calculated one from the Alexandria database"}, "ground_state": {"method": "r²SCAN", "program": "dft", "energy_above_hull_meV_per_atom": 25, "magnetic_order": "antiferromagnetic"}, "notes_on_the_results": {"notes": ["With 2% less and more volume (steps of 0.02 in ln V), and the shape and atoms relaxed, in the same magnetic order, the pressure changes by +2.73 and −2.51 GPa, which is a bulk modulus of 131 GPa. Each 1% of volume changes a by 0.33%, b by 0.30% and c by 0.36%.", "The integral of the spin density's size, which is 0.29 μB per atom, changes by −7.04% when squeezed and by +6.58% when stretched, so d ln m/d ln V is 3.41.", "The remaining notes are on the crystal's structure and ground state.", "DFT often gives a metal weak moments that the real one lacks, so this one's may not be real.", "In its magnetic order, a distortion shifts atoms by up to 0.01 Å, which is averaged out in the structure that is given."]}, "run_times": {"this_property": ["r²SCAN relaxation in a fixed cell, 7 runs (24 atoms, 294 k-points, spin-polarised): from 3.1 min (3 steps) to 8.4 min (4 steps) on 16 vCPUs (Intel Xeon), summing to 35 min."]}}